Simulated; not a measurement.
{"formula": "La8InAl2", "space_group": "Immm", "property": "Bader charges", "method": {"name": "r²SCAN, with Bader's analysis of the density", "program": "our DFT code", "known_error": "In our tests on over 100 crystals, our DFT code's and VASP's mean charges of an element differed by 0.01 e in the median, and by about 0.3 e at most, in perchlorates, where our DFT code's match a calculation with all the electrons."}, "notes": ["Sites are numbered by element in the order of the structure's list, and are given only where an element's atoms differ by 0.05 e or more.", "A Bader charge is not an oxidation state: in a salt it's usually smaller, and in an alloy it also counts how the atoms share the space.", "Our own script averages the atoms' charges, and gives any maximum of the density on a bond between two like atoms of a non-metal or metalloid to those atoms.", "Electrons between the atoms, as in an electride, count as an atom's unless the density has a maximum there."], "values": {"mean_charges_e": {"La": 0.62, "In": -1.72, "Al": -1.62}, "charges_of_unlike_sites_e": {"La1": 0.41, "La2": 0.59, "La3": 0.74}, "mean_basin_volumes_Å3": {"La": 30.4, "In": 40.5, "Al": 34.4}}, "structure": {"cell": {"a": 5.11, "b": 8.814, "c": 15.639}, "sites": [["La", "4g", 0, 0.3319, 0], ["La", "4i", 0, 0, 0.1513], ["La", "8l", 0, 0.2238, 0.3451], ["In", "2b", 0, 0.5, 0.5], ["Al", "4j", 0.5, 0, 0.3053]], "relaxed_in": "r²SCAN", "starting_structure": "a calculated one from the Alexandria database"}, "ground_state": {"method": "r²SCAN", "program": "our DFT code", "energy_above_hull_meV_per_atom": 68, "magnetic_order": "none"}, "run_times": {"this_property": ["Our DFT code, r²SCAN single point with Bader charges (11 atoms, 240 k-points): 46 s on 4 vCPUs (AMD EPYC)."]}}